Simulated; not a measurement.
{"formula": "LiB13C2", "space_group": "Imma", "property": "point defect", "of": {"defect": "Al on C's site"}, "method": {"name": "r²SCAN supercell at one k-point, searched from several starting structures in PBEsol, corrected for its size, and set against HSE06's band edges", "program": "VASP 6.6.1, with our DFT code for the band edges and the permittivity, and pydefect 0.10.1 for the correction", "known_error": "Twenty-four acceptors' levels were 0.26 eV from measured ones on average, and mostly too deep; formation energies were 0.5 eV off for Schottky and Frenkel pairs, nearly all in halides, and a like calculation of neutral oxygen vacancies was 0.8 eV off."}, "notes": ["Charges from +3 to −1 were calculated, in a supercell of 128 atoms whose images lie 9.8 Å apart. There, at one mean-value k-point, away from Γ, VASP relaxed 13 defect structures with PBEsol, and then, with r²SCAN, the best at each charge that the defect held. A relaxation stops, often at its first step in the second functional, once it is predicted to gain under 4 meV more in the first or 8 meV in the second, and that gain is counted. One that runs out of steps may have up to 50 meV left. The size correction (after Kumagai and Oba) uses a static permittivity of 9.3 to 19.3 by axis.", "The remaining notes are on the crystal's structure and ground state.", "The gap in r²SCAN is typically 20 to 30% too narrow, by our tests."], "caution": "Some of these results are doubtful; see the notes after them.", "structure": {"cell": {"a": 5.664, "b": 10.81, "c": 8.028}, "sites": [["Li", "4e", 0, 0.25, 0.1962], ["B", "4e", 0, 0.25, 0.8641], ["B", "8h", 0, 0.0738, 0.6772], ["B", "8h", 0, 0.1667, 0.4878], ["B", "16j", 0.1604, 0.0689, 0.3408], ["B", "16j", 0.2469, 0.0717, 0.9485], ["C", "8h", 0, 0.1193, 0.8704]], "relaxed_in": "r²SCAN", "starting_structure": "a calculated one from the Materials Project"}, "values": {"host_band_gap_eV": 3.39, "stable_charges": [1, 0, -1], "transition_levels": [{"charges": "+1/0", "above_valence_band_eV": 1.23, "below_conduction_band_eV": 2.16}, {"charges": "0/-1", "above_valence_band_eV": 2.27, "below_conduction_band_eV": 1.12}], "formation_energy_with_fermi_level_at_valence_band_top_eV": {"+3": 2.71, "+2": 2.14, "+1": 1.81, "0": 3.04, "-1": 5.31}, "formation_energy_with_fermi_level_in_mid_gap_eV": 3.04, "growth_for_these_energies": {"favours_the_defect": "most", "chemical_potentials_from_elements_at_0_K_eV": {"Al": -0.22, "C": -0.26}, "in_equilibrium_with": ["solid LiB₆C from the Materials Project", "solid Al₃BC₃ from the Materials Project", "solid LiAlB₁₄ from the Materials Project"]}, "unpaired_electrons": {"+1": 0, "0": 1, "-1": 0}, "capture_of_a_carrier": {"charge_before": -1, "captures": "hole", "zero_phonon_line_eV": 2.27, "relaxation_energy_eV": 0.8, "mean_phonon_energy_meV": 94, "huang_rhys_factor": null, "classical_barrier_to_nonradiative_capture_eV": 0.68, "emission_peak_if_radiative_eV": 1.47, "emission_width_at_300_K_eV": 0.66}}, "ground_state": {"method": "r²SCAN", "program": "our DFT code", "energy_above_hull_meV_per_atom": 0, "magnetic_order": "none"}, "notes_on_the_results": {"notes": ["Aligned by the mean electrostatic potential, HSE06's valence-band top lies 0.48 eV below r²SCAN's, and its conduction-band bottom 0.10 eV above r²SCAN's, whose gap is 2.81 eV with the supercell's settings. Unless it is said below, a deep level stays put while those edges move, so its depth changes by that edge's shift.", "At a charge of −1, it has 1 C at 1.87 Å and 3 B at 1.94 to 2.23 Å, where C had 4 B at 1.41 to 1.63 Å (of which 2 B are now 2.31 to 3.31 Å away), and lies 1.7 Å off the site, and one B atom has moved 1.6 Å towards the defect's site. At a charge of 0, with one unpaired electron and 50% of the atoms' spin on one B and one Al, it has 1 C at 1.90 Å and 4 B at 2.00 to 2.19 Å, where C had 4 B at 1.41 to 1.63 Å (of which 2 B are now 2.58 to 3.39 Å away), and lies 1.9 Å off the site, and one B atom has moved 1.5 Å towards the defect's site. At a charge of +1, it has 10 B at 2.02 to 2.12 Å and 1 C at 2.20 Å, where C had 4 B at 1.41 to 1.63 Å, and lies 1.5 Å off the site, and one B atom has moved 0.8 Å towards the defect's site.", "At a charge of −1 the defect can capture a hole from the valence-band top, which frees 2.27 eV. The atoms then move, by 3.0 amu^½ Å in mass-weighted distance, and give 0.80 eV to phonons, so the emission peaks at 1.47 eV. Of that relaxation, 0.11 eV is the correction for the cell's size, mostly for the ions' polarisation beyond it. The motion and its forces are only those within the cell. By the forces that set off that motion, the phonons' mean energy is 94 meV, and so the Huang–Rhys factor is 8.5. That makes the band 0.64 eV wide at half its height in the cold, and 0.66 eV at 300 K. The two states' parabolas cross 0.68 eV up, which is the classical barrier to capture without light. Any error in HSE06's gap passes into these energies. Stiff modes rule the phonons' mean energy, and far softer ones the atoms' motion, so that Huang–Rhys factor can't be trusted. In our tests in GaN, this method's emission peaks were 0.15 to 0.9 eV too low.", "At a charge of +3 and +2, where it isn't stable, the last carriers may be the band's own, which only so small a cell holds near the defect. Only the nearest neighbours are listed, so longer bonds may be left out. HSE06 often makes so wide a gap too narrow, by a few tenths of an eV or, in the widest, by over 2 eV, so levels may lie further from one edge or both than is given, and one just inside the true gap may be missed. The edges' error also passes into the formation energies of charged states, and of those with a shallow or localised carrier."]}, "run_times": {"this_property": ["Our DFT code, r²SCAN single point (32 atoms, 45 k-points): 7 s on 4 vCPUs (Intel Xeon).", "Our DFT code, HSE06 single point with band energies (32 atoms, 45 k-points, bands at 4 k-points): 1.7 min on 16 vCPUs (AMD EPYC).", "Our DFT code, r²SCAN single point with band energies (32 atoms, 75 k-points, bands at 4 k-points): 9 s on 4 vCPUs (Intel Xeon).", "Our DFT code, r²SCAN DFPT Γ-point phonons, permittivity and Born charges with their ground state (32 atoms, 45 k-points, further k-points of its own for the field's response): 51 s on 16 vCPUs (AMD EPYC).", "Our DFT code, r²SCAN DFPT Γ-point phonons with their ground state (32 atoms, 160 k-points): 94 s on 16 vCPUs (AMD EPYC).", "pydefect, finite-size charge corrections, 41 runs: 2 to 5 s each on 4 vCPUs, summing to 2.3 min.", "Its runs, timed or not, include those on the perfect crystal, and any on an element, but not those behind its hull of competing phases."]}}